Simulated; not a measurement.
{"formula": "Ag3ZnF6", "space_group": "P2_1/c", "property": "electronic permittivity and Born charges", "method": {"name": "HSE06 perturbation theory, with the ions held, on the structure from r²SCAN, in its magnetic order and averaged over that order's domains", "program": "dft", "known_error": "In our tests of HSE06 on 15 magnetic insulators, beside four in which it gave no value or didn't finish, the electronic permittivity was typically 6% from the measured one, and no crystal's mean error was much over 10%, except in two compounds of Eu, whose values were 20 and 51% too high, but no tested crystal had a moment on a 4d or 5d metal."}, "notes": ["The indices and the reflectance, at normal incidence, hold well below the gap and above the vibrations, and the polarisability is by Clausius and Mossotti's relation. A single permittivity is a mean over directions, and the single index and the reflectance follow from the mean electronic permittivity. The principal indices are listed lowest first, and the birefringence is their spread.", "Tensors have x along a and y in the plane of a and b, and a Born tensor is that of the atom at its site's listed position, with a row for each direction of the field. An element's sites are numbered in the structure's order.", "The structure's stability wasn't tested in HSE06.", "The remaining notes are on the crystal's structure and ground state.", "r²SCAN can choose the wrong magnetic order, or give one to a crystal that really has none."], "caution": "Some of these results are doubtful; see the notes after them.", "structure": {"cell": {"a": 5.454, "b": 5.71, "c": 10.047, "beta": 119.99}, "sites": [["Ag", "2a", 0, 0, 0], ["Ag", "4e", 0.2711, 0.0609, 0.7555], ["Zn", "2d", 0.5, 0, 0.5], ["F", "4e", 0.1838, 0.035, 0.2884], ["F", "4e", 0.2596, 0.6974, 0.0635], ["F", "4e", 0.373, 0.203, 0.0629]], "relaxed_in": "r²SCAN", "starting_structure": "a calculated one from the Alexandria database"}, "values": {"electronic_permittivity": 3.19, "refractive_index": 1.79, "principal_refractive_indices": [1.652, 1.849, 1.853], "birefringence": 0.201, "reflectance_below_the_gap": 0.08, "electronic_polarisability_Å3_per_formula_unit": 13.7, "electronic_permittivity_tensor": [[3.28, 0, 0.28], [0, 3.43, 0], [0.28, 0, 2.87]], "born_charges_e": [{"site": "Ag1", "mean": 2.3, "tensor": [[2.49, -0.08, 0.41], [-0.04, 2.55, 0.14], [0.49, -0.03, 1.86]]}, {"site": "Ag2", "mean": 1.36, "tensor": [[1.41, -0.08, 0.11], [0, 1.41, 0.04], [0.08, 0.06, 1.26]]}, {"site": "Zn", "mean": 2.53, "tensor": [[2.57, -0.22, -0.17], [0.15, 2.68, -0.3], [0.13, -0.09, 2.33]]}, {"site": "F1", "mean": -1.27, "tensor": [[-1.26, -0.09, -0.15], [-0.16, -1.16, 0.06], [-0.14, 0.06, -1.4]]}, {"site": "F2", "mean": -1.25, "tensor": [[-1.27, 0.45, -0.05], [0.57, -1.53, 0.06], [-0.16, 0.21, -0.93]]}, {"site": "F3", "mean": -1.26, "tensor": [[-1.41, -0.43, -0.03], [-0.39, -1.34, -0.1], [-0.08, -0.04, -1.02]]}]}, "ground_state": {"method": "r²SCAN", "program": "dft", "energy_above_hull_meV_per_atom": 15, "magnetic_order": "antiferromagnetic"}, "notes_on_the_results": {"notes": ["Where the gap without exact exchange is narrow or closed, as it is here, HSE06's electronic permittivity can be far off.", "The remaining notes are on the crystal's structure and ground state.", "Without a U, the gap in r²SCAN of a compound with moments on an open d shell can be several times too narrow."]}, "run_times": {"this_property": ["HSE06 single point (40 atoms, 20 k-points, spin-polarised): 82 s on 16 vCPUs (AMD EPYC).", "HSE06 DFPT permittivity and Born charges with their ground state (40 atoms, 20 k-points, spin-polarised): 2.2 h on 32 vCPUs (Intel Xeon).", "Together these used 72 vCPU-hours."]}}